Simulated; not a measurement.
{"formula": "V2O5", "space_group": "Pnma", "property": "lattice thermal conductivity", "of": {"temperature_K": 300}, "method": {"name": "the phonons' Boltzmann equation with three-phonon, four-phonon and isotope scattering, and wave-like tunnelling between branches, on forces from r²SCAN", "program": "The DFT code, phono3py 4.13 and FourPhonon 1.3, with our own scripts for the force constants", "known_error": "In our test of r²SCAN near 300 K on 7 crystals with such strongly damped phonons, it was typically a factor of 1.4 from the measured value, and mostly too low."}, "notes": ["The conductivity is a mean over directions, for the perfect lattice as it is at 0 K, whether or not that survives to this temperature.", "The force constants were fitted to the forces in 50 randomly displaced supercells, with Born charges found by perturbation theory with r²SCAN.", "The strongest bonds set the cubic forces' share, which says little of a loosely held atom.", "The carriers' medians are weighted by the heat that each mode carries, and that of the free path needn't be the product of the other two. These medians follow whichever modes still carry the heat, so more scattering can raise them.", "The carriers' speed along a direction is only its part that way, and the figures that name no direction are of the mean.", "Branches are counted from the lowest at each wavevector.", "The phonons' mesh has 175 wavevectors, and a listed mode's share of the heat is that of all its equivalent wavevectors together. The modes nearest Γ also stand for the longer waves that the mesh misses, so their shares, and those of the lowest frequencies, depend on the mesh. The four-phonon rates are sampled at random, so the lifetime and share of a mode that is scattered mostly that way can be far off.", "Tunnelling between branches is in the conductivity, and is left out of the shares of the heat and of the medians.", "An element's sites are numbered in the order in which the structure lists them.", "Wavevectors q are in the reciprocal axes of the conventional cell.", "The remaining notes are on the crystal's structure and ground state.", "A crystal with this formula and space group has been made, but this one began from another, predicted structure, and needn't have the same arrangement of atoms.", "The gap in r²SCAN is typically 20 to 30% too narrow, by our tests."], "caution": "Some of these results are doubtful; see the notes after them.", "values": {"conductivity_W_per_m_K": 2.2, "conductivity_by_axis_W_per_m_K": {"a": 1.2, "b": 3.5, "c": 1.7}, "isotopically_pure_conductivity_W_per_m_K": 2.2, "conductivity_in_100_nm_grains_W_per_m_K": 1.9, "conductivity_by_axis_within_one_100_nm_grain_W_per_m_K": {"a": 1.2, "b": 3.1, "c": 1.5}, "frequency_below_which_heat_is_carried_in_100_nm_grains_cm-1": {"50%": 68, "90%": 341}, "percent_of_heat_by_the_lowest_three_branches_in_100_nm_grains": 46, "lattice_thermal_diffusivity_mm2_per_s": 1.0, "isochoric_heat_capacity_MJ_per_m3_K": 2.16, "heat_carriers": {"median_free_path_nm": 5.2, "median_speed_km_per_s": 2.3, "median_lifetime_ps": 2.2, "percent_of_heat_capacity_that_carries_half_the_heat": 2.2}, "heat_carriers_along_the_best_direction": {"median_speed_km_per_s": 2.3, "median_lifetime_ps": 2.1, "percent_of_heat_capacity_that_carries_half_the_heat": 1.3}, "heat_carriers_along_the_worst_direction": {"median_speed_km_per_s": 1.4, "median_lifetime_ps": 1.8, "percent_of_heat_capacity_that_carries_half_the_heat": 1.7}, "frequency_below_which_heat_is_carried_cm-1": {"50%": 59, "90%": 319}, "percent_of_heat_by_frequency_cm-1": {"0 to 100": 66, "100 to 200": 16, "200 to 300": 6, "300 to 400": 5, "400 to 500": 2, "500 to 600": 0, "over 600": 5}, "percent_of_heat_by_branch": {"1": 16, "2": 20, "3": 17, "4": 4, "5": 2, "6": 2, "7 to 84": 38}, "modes_that_carry_the_most_heat": [{"branch": 2, "at": "q = (0, 1/7, 0)", "equivalent_wavevectors": 2, "frequency_cm-1": 22, "speed_km_per_s": 3.2, "lifetime_ps": 38, "percent_of_heat": 4.9}, {"branch": 2, "at": "q = (0, 0, 1/5)", "equivalent_wavevectors": 2, "frequency_cm-1": 23, "speed_km_per_s": 2.5, "lifetime_ps": 30, "percent_of_heat": 3.1}, {"branch": 3, "at": "q = (1/5, 1/7, 1/5)", "equivalent_wavevectors": 8, "frequency_cm-1": 58, "speed_km_per_s": 4.6, "lifetime_ps": 3.2, "percent_of_heat": 3.1}, {"branch": 3, "at": "q = (0, 0, 1/5)", "equivalent_wavevectors": 2, "frequency_cm-1": 31, "speed_km_per_s": 3.5, "lifetime_ps": 13, "percent_of_heat": 2.6}, {"branch": 2, "at": "q = (0, 1/7, 1/5)", "equivalent_wavevectors": 4, "frequency_cm-1": 33, "speed_km_per_s": 2.6, "lifetime_ps": 13, "percent_of_heat": 2.1}, {"branch": 3, "at": "q = (0, 1/7, 1/5)", "equivalent_wavevectors": 4, "frequency_cm-1": 60, "speed_km_per_s": 4.5, "lifetime_ps": 4.0, "percent_of_heat": 2.0}, {"branch": 1, "at": "q = (0, 1/7, 0)", "equivalent_wavevectors": 2, "frequency_cm-1": 19, "speed_km_per_s": 2.8, "lifetime_ps": 20, "percent_of_heat": 2.0}, {"branch": 1, "at": "q = (1/5, 1/7, 1/5)", "equivalent_wavevectors": 8, "frequency_cm-1": 28, "speed_km_per_s": 2.6, "lifetime_ps": 6.5, "percent_of_heat": 2.0}], "heat_capacity_weighted_anharmonic_linewidth_percent_of_frequency": 4.2, "cubic_forces_at_classical_thermal_displacements_percent_of_harmonic": 16, "four_phonon_percent_of_heat_carrying_phonons_scattering": 19, "tunnelling_percent_of_conductivity": 27}, "measured": ["Measured on V2O5 (Pmmn): thermal conductivity 4.4 W/(m K) (298 K)."], "structure": {"cell": {"a": 7.952, "b": 6.455, "c": 7.514}, "sites": [["V", "4c", 0.1193, 0.25, 0.1185], ["V", "4c", 0.3257, 0.25, 0.7349], ["O", "4c", 0.1394, 0.25, 0.6637], ["O", "4c", 0.2889, 0.25, 0.9782], ["O", "4c", 0.4464, 0.25, 0.5112], ["O", "8d", 0.1229, 0.0314, 0.2475]], "relaxed_in": "r²SCAN", "starting_structure": "a calculated one from the Materials Project"}, "ground_state": {"method": "r²SCAN", "program": "dft", "energy_above_hull_meV_per_atom": 19, "magnetic_order": "none"}, "notes_on_the_results": {"notes": ["The conductivity would be 20% higher without four-phonon scattering, and unchanged in the relaxation-time approximation.", "Our own correction for the longest sound waves, which phono3py's mesh samples poorly, gives 9% of the conductivity.", "The grains' walls are taken to scatter every phonon. The conductivity in grains includes 0.59 W/(m K) of tunnelling, which was calculated again with the walls' scattering added to the modes' widths. The values by axis within one grain include tunnelling.", "Tunnelling isn't calculated again for the mean values without four-phonon scattering and with one isotope of each element, but is held at 0.59 W/(m K).", "By the fitted force constants, the lowest optical mode at Γ is 52 cm⁻¹, moving the atoms mostly along b, with 64% of its kinetic energy on O (27% on O4 and 23% on O1) and 36% on V (28% on V2); and the lowest mode of the waves that double the cell, at q = (1/2, 0, 1/2), is 33 cm⁻¹, moving the atoms mostly along b, with 53% of its kinetic energy on O (22% on O4 and 15% on O1) and 47% on V (29% on V2 and 19% on V1). Under 40 cm⁻¹ the fit can be off by tens of cm⁻¹, and can hide a weak instability. A mode can be low because its atoms are heavy, so these shares needn't show which atom is held most loosely.", "At 300 K its phonons are strongly damped. Heat then also shifts their frequencies, which is left out, and can change the value by a third or more.", "A separate calculation of its harmonic spectrum, by frozen waves, found no imaginary mode at its own wavevectors.", "The remaining notes are on the crystal's structure and ground state.", "The crystal lies 19 meV per atom above another structure of this formula, one from our own calculations in space group P4/n.", "Another structure of this formula, a measured one (COD 2020756) in space group Pmmn, lies 7 meV per atom below the crystal."]}, "run_times": {"this_property": ["Drawing of randomly displaced supercells: 3 s on 4 vCPUs (AMD EPYC).", "r²SCAN single point, 54 runs: from 12 s (112 atoms, 3 k-points) to 65 s (140 atoms, 12 k-points) on 16 vCPUs, summing to 23 min.", "r²SCAN DFPT permittivity and Born charges with their ground state (28 atoms, 48 k-points, further k-points of its own for the field's response): 22 s on 16 vCPUs (AMD EPYC).", "phono3py and FourPhonon, phonon Boltzmann transport with three-phonon scattering and randomly sampled four-phonon processes, after a fit of force constants to given forces (28 atoms, 175 three-phonon q-points): 5.3 min on 16 vCPUs (AMD EPYC).", "Together these used 7.7 vCPU-hours."]}}